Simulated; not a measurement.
{"formula": "Hf2Ta2Ru", "space_group": "I4/mmm", "property": "plasma frequency and Fermi velocity", "method": {"name": "r²SCAN", "program": "The DFT code and BoltzTraP2 26.3.1", "known_error": "In our tests on 28 metals, its plasma frequencies missed the measured ones by 13% in the median and were mostly too high, most of all in the magnets Fe and FeSn, at 1.7 and 2.6 times the measured."}, "notes": ["BoltzTraP2 interpolated the bands from 528 irreducible k-points. The sums over the Fermi surface are at 300 K, without spin–orbit coupling. The plasma frequency is Drude's, unscreened. All electrons are taken to have one mean free path λ, which isn't calculated. Correlations that make electrons heavier are left out."], "structure": {"cell": {"a": 3.295, "c": 16.828}, "sites": [["Hf", "4e", 0, 0, 0.4054], ["Ta", "4e", 0, 0, 0.2054], ["Ru", "2a", 0, 0, 0]], "relaxed_in": "r²SCAN", "starting_structure": "a calculated one from the Alexandria database"}, "values": {"plasma_frequency_eV": 5.11, "rms_fermi_velocity_1e5_m_per_s": 4.17, "resistivity_times_mean_free_path_1e-16_ohm_m2": 8.41, "lowest_plasma_frequency_eV": 2.72, "highest_plasma_frequency_eV": 5.96, "resistivity_times_mean_free_path_along_best_axis_1e-16_ohm_m2": 6.33, "resistivity_times_mean_free_path_along_worst_axis_1e-16_ohm_m2": 24.6}, "ground_state": {"method": "r²SCAN", "program": "dft", "energy_above_hull_meV_per_atom": 71, "magnetic_order": "none"}, "notes_on_the_results": {"notes": ["The plasma frequency is 5.96 eV in the ab plane and 2.72 along c, with a root mean square of 5.11. On their own k-mesh, these sums have 1.05 states per eV and atom at the Fermi level.", "The resistivity times λ is 6.33 × 10⁻¹⁶ Ω m² in the ab plane and 24.6 along c, with a harmonic mean of 8.41."]}, "run_times": {"this_property": ["r²SCAN single point with band energies, 4 runs (5 atoms, 576 k-points): from 12 s (bands at 87 k-points) to 26 s (bands at 320 k-points) on 4 vCPUs (AMD EPYC), summing to 80 s.", "r²SCAN single point with band energies (5 atoms, 576 k-points, bands at 528 k-points): 8 s on 16 vCPUs (AMD EPYC).", "BoltzTraP2, band interpolation and Boltzmann transport, 3 runs (5 atoms, 6 bands): from 5 s (87 irreducible k-points) to 6 s (218 irreducible k-points) on 4 vCPUs (AMD EPYC), summing to 16 s.", "Together these used 8.5 vCPU-minutes."]}}